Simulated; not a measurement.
{"formula": "NbON", "space_group": "P2_1/c", "property": "quasiparticle band gap", "method": {"name": "G₀W₀ from r²SCAN, without phonons or spin–orbit coupling, but for the values that name the coupling", "program": "dft", "known_error": "In our tests on 47 oxides of early transition metals, G₀W₀ from r²SCAN was nearly always too wide: by 0.3 eV on average against ten band gaps, and by 1.2 against 37 edges of absorption. With Ti, V or Cr that is probably partly because our basis is incomplete."}, "notes": ["For the gap with spin–orbit coupling, each band edge is moved as the coupling moves it in r²SCAN.", "The DFT code gives the quasiparticle levels, and our own scripts extrapolate them in plane waves and k-points and interpolate them onto a denser mesh of k-points.", "Coordinates of k are in the reciprocal axes of the conventional cell."], "values": {"band_gap_eV": 2.49, "gap_type": "indirect", "valence_top_at": "near k = (0, 0.29, 0)", "conduction_bottom_at": "zone-boundary point k = (0.5, 0, 0)", "least_direct_gap_eV": 2.66, "least_direct_gap_at": "Γ", "numerical_error_eV": 0.07, "quasiparticle_weight_at_valence_top": 0.76, "quasiparticle_weight_at_conduction_bottom": 0.78, "gap_between_the_same_states_in_r²SCAN_eV": 1.99, "gap_between_the_same_states_with_bare_exchange_eV": 10.4, "band_gap_with_spin_orbit_eV": 2.49, "least_direct_gap_with_spin_orbit_eV": 2.66}, "measured": ["Measured on NbNO (P21/c): band gap 2.1 eV (film).", "Measured on NbNO (P21/c): optical gap 2.1 eV (at an unstated temperature, on a film)."], "structure": {"cell": {"a": 4.982, "b": 5.04, "c": 5.197, "beta": 99.72}, "sites": [["Nb", "4e", 0.2074, 0.0483, 0.2804], ["O", "4e", 0.4394, 0.1782, 0.6503], ["N", "4e", 0.0547, 0.7451, 0.5253]], "relaxed_in": "r²SCAN", "starting_structure": "a measured one from the Crystallography Open Database"}, "ground_state": {"method": "r²SCAN", "program": "dft", "energy_above_hull_meV_per_atom": 0, "band_gap_eV": 1.99, "magnetic_order": "none"}, "notes_on_the_results": {"notes": ["On 54 k-points, with the screening and the empty bands cut off at 100 eV, G₀W₀'s gap is an unconverged 2.27 eV. Extrapolating the mesh, from 32 and 54 points, changes that by −0.04 eV. Extrapolating the basis, by runs with harder PAW files and cutoffs of up to 260 eV on a coarser mesh, and by a remainder that is fitted to higher cutoffs in small cells, changes it by +0.26 eV. The numerical error is about ±0.07 eV, mostly from the basis.", "Spin–orbit coupling changes r²SCAN's gap by under 0.02 eV."]}, "run_times": {"this_property": ["G₀W₀@r²SCAN quasiparticle energies with their ground state, 5 runs (12 atoms): from 7 s (4 k-points, 340 bands, 100 eV screening cutoff) to 40 s (4 k-points, 1,272 bands, 260 eV screening cutoff) on 4 vCPUs (AMD EPYC), summing to 1.7 min.", "G₀W₀@r²SCAN quasiparticle energies with their ground state (12 atoms, 54 k-points, 340 bands, 100 eV screening cutoff): 16 s on 16 vCPUs (AMD EPYC).", "r²SCAN single point with band energies (12 atoms, 80 k-points, bands at 26 k-points): 8 s on 4 vCPUs (AMD EPYC).", "r²SCAN+SOC single point with band energies (12 atoms, 80 k-points, with a search for the band edges over many further k-points): 10 s on 16 vCPUs (AMD EPYC).", "Together these used 14 vCPU-minutes."]}}